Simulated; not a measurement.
{"material": "HfO2 with Y on 6.25% of the cation sites and V on 6.25% of the cation sites, stress-free", "wanted": "its permittivity, stiffness and piezoelectric constants", "series": ["HfO2 with 2 Y on cation sites and 2 X on cation sites, in a cell of 32 formula units, stress-free: the element X changes", "Fluorite oxides with 2 Y on cation sites and 2 V on cation sites, in a cell of 32 formula units, stress-free: the host changes", "HfO2 with 2 X on cation sites and 2 V on cation sites, in a cell of 32 formula units, stress-free: the element X changes", "HfO2 with n Y on cation sites and n V on cation sites, in a cell of 32 formula units, stress-free: the number n changes"], "method": "Plane-wave PAW DFT in our DFT code, at 0 K, in a neutral periodic cell of 32 formula units, Hf28Y2V2O64, with a smooth cutoff centred at 570 eV (510 in HSE06). Structures were searched with the learned potential PET-MAD, and relaxed on the forces of r²SCAN+rVV10. The cations are in one fixed quasi-random arrangement. The search for the tetragonal phase leans against forms in which Hf and Zr lose their eighth bond, so such a form can lie lower. The cell's edges are relaxed and its angles held, but for the monoclinic one. Values in r²SCAN, PBEsol, LDA and HSE06 are each relaxed again in that functional, on its own lattice. Gaps are between the last filled and the first empty level on four k-points that include Γ, after a search for lower electronic states. Optical permittivities and Born charges are by perturbation theory, on k-points that our DFT code refines. The ions' harmonic response, the stiffness and the Berry phases are by finite differences on the k-point (¼, ¼, ¼), and in HSE06 on those four points.", "definitions": "Permittivities are relative and at fixed strain, stiffnesses are at fixed field, and piezoelectric constants are the proper ones. All are those of one domain, with no part from moving walls, hopping defects or a change of phase. Axes 1, 2 and 3 are x, y and z, which lie along or near each cell's a, b and c. In the polar phase a is the long axis, and c points along the polarisation as counted from the fluorite structure. The tetragonal phase has a cell like the fluorite's, and its fourfold axis is that of its largest shift, which is usually a. d33f is along c, with the plane across it clamped. A mean is a third of the trace. The effective polar frequency is that at which one vibration with all the Born charges' strength would give the ions' part of the permittivity. The shifts are means along axis 3, for a field or a strain along it, and linearity is tested only there. Coordinations are Hoppe's effective ones.", "known_errors": ["Mean errors of r²SCAN+rVV10 against measurements at room temperature, with marks that were set beforehand: monoclinic and polar fluorites' static permittivity, 17% on 4 values (mark 25%); bulk yttria-stabilised zirconia's static permittivity, 21% on 4 values (mark 20%) and 44% on 1 change with doping, which misses; doped tetragonal and cubic films' static permittivity, 41% on 6 values (mark 25%), which misses; yttria-stabilised zirconia's optical permittivity, 9% on 1 value (mark 10%).", "For HfO2 and its alloys alone, the sizes were off by these amounts: static permittivity −31 to +145% (8 values).", "For ZrO2 and its alloys alone, the sizes were off by these amounts: static permittivity −11 to +27% (6 values); optical permittivity +9% (1 value).", "Laboratories differ by up to about half on these permittivities. Stiffnesses, piezoelectric constants, strained films and uncompensated vacancies weren't checked against measurements.", "Against denser k-meshes, in one or two doped cells, the semilocal permittivities, stiffnesses and e33 moved by 0.2% at most, and the shears' e by under 2%, but the one k-point splits tetragonal HfO2's two equal principal values by up to 6%.", "In 16 polar cells VASP, along our DFT code's patterns of shifts, differed on average by 2.9% in the ions' part of ε33, 3.7% in e33 and 0.6% in C33.", "In 3 doped hafnias, the standard deviation between two or three quasi-random arrangements was 0 to 2% in the monoclinic phase's mean static permittivity, 1 to 5% in the polar one's, 18 to 39% in the tetragonal one's and 7 to 43% in e33.", "In 5 doped zirconias, the standard deviation between two or three quasi-random arrangements was 0 to 1% in the monoclinic phase's mean static permittivity, 1 to 10% in the polar one's, 2 to 7% in the tetragonal one's and 3 to 32% in e33."], "doubts": ["Some of these results are doubtful; see the notes after them."], "phases": {"polar orthorhombic (Pca2₁)": {"mean_static_permittivity": {"r²SCAN+rVV10": 33.7, "r²SCAN": 28.8, "PBEsol": 27.2, "LDA": 26.9, "HSE06": 28.1}, "static_permittivity_11_22_33": {"r²SCAN+rVV10": [40.9, 27.2, 32.9], "r²SCAN": [24.1, 30.1, 32.2], "PBEsol": [27.2, 27.2, 27.2], "LDA": [26.8, 27.1, 26.8], "HSE06": [21.7, 29.8, 32.8]}, "mean_optical_permittivity": {"r²SCAN+rVV10": 4.93, "r²SCAN": 4.87, "PBEsol": 5.37, "LDA": 5.46, "HSE06": 4.49}, "e33_C_per_m2": {"r²SCAN+rVV10": -1.22, "r²SCAN": -1.93, "PBEsol": -1.23, "LDA": -2.19, "HSE06": -1.82}, "e31_C_per_m2": {"r²SCAN+rVV10": -3.17, "r²SCAN": -3.58, "PBEsol": -1.9, "LDA": -2.61, "HSE06": -3.21}, "e32_C_per_m2": {"r²SCAN+rVV10": -2.23, "r²SCAN": -2.37, "PBEsol": -1.56, "LDA": -2.08, "HSE06": -2.23}, "e15_C_per_m2": {"r²SCAN+rVV10": 0.39, "r²SCAN": -0.66, "PBEsol": 0.15, "LDA": -0.29, "HSE06": -0.59}, "e24_C_per_m2": {"r²SCAN+rVV10": 0.8, "r²SCAN": 0.69, "PBEsol": 0.66, "LDA": 0.54, "HSE06": 0.7}, "d33_pm_per_V": {"r²SCAN+rVV10": 0.9, "r²SCAN": -2.1, "PBEsol": -1.4, "LDA": -5.6, "HSE06": -2.2}, "d31_pm_per_V": {"r²SCAN+rVV10": -11.3, "r²SCAN": -13.6, "PBEsol": -5.2, "LDA": -10.2, "HSE06": -12.1}, "d32_pm_per_V": {"r²SCAN+rVV10": -3.3, "r²SCAN": -2.8, "PBEsol": -2.3, "LDA": -2.3, "HSE06": -2.5}, "d15_pm_per_V": {"r²SCAN+rVV10": 10.6, "r²SCAN": -11.9, "PBEsol": 3.0, "LDA": -7.8, "HSE06": -12.2}, "d24_pm_per_V": {"r²SCAN+rVV10": 10.0, "r²SCAN": 8.9, "PBEsol": 8.6, "LDA": 6.3, "HSE06": 9.5}, "d33f_pm_per_V": {"r²SCAN+rVV10": -3.36, "r²SCAN": -5.37, "PBEsol": -3.46, "LDA": -7.33, "HSE06": -4.98}, "C11_C22_C33_GPa": {"r²SCAN+rVV10": [302, 370, 380], "r²SCAN": [243, 359, 377], "PBEsol": [311, 356, 361], "LDA": [296, 365, 346], "HSE06": [235, 363, 378]}, "C23_C13_C12_GPa": {"r²SCAN+rVV10": [125, 98, 108], "r²SCAN": [118, 69, 86], "PBEsol": [118, 93, 115], "LDA": [104, 65, 107], "HSE06": [118, 63, 86]}, "C44_C55_C66_GPa": {"r²SCAN+rVV10": [80, 72, 95], "r²SCAN": [75, 57, 95], "PBEsol": [77, 67, 95], "LDA": [80, 67, 110], "HSE06": [72, 47, 86]}, "Hill_bulk_and_shear_moduli_GPa": {"r²SCAN+rVV10": [188, 94], "r²SCAN": [164, 88], "PBEsol": [185, 92], "LDA": [163, 95], "HSE06": [162, 83]}, "gap_eV": {"r²SCAN+rVV10": 1.93, "r²SCAN": 2.08, "PBEsol": 1.67, "LDA": 1.61, "HSE06": 3.52}, "lattice_constants_A": {"r²SCAN+rVV10": [5.266, 5.018, 5.058], "r²SCAN": [5.301, 5.033, 5.072], "PBEsol": [5.26, 5.017, 5.057], "LDA": [5.203, 4.974, 5.009], "HSE06": [5.31, 5.037, 5.074]}, "what_explains_them_in_r²SCAN+rVV10": {"volume_per_cation_site_A3": 33.41, "density_g_per_cm3": 9.786, "by_element": {"Y": {"coordination": 6.7, "bond_A": 2.257, "bader_charge_e": 2.25, "mean_born_charge_e": 4.06, "shift_against_O_pm_per_MV_per_cm": 1.0, "shift_against_O_pm_per_percent_of_strain": -1.54}, "Hf": {"coordination": 6.6, "bond_A": 2.124, "bader_charge_e": 2.73, "mean_born_charge_e": 5.23, "shift_against_O_pm_per_MV_per_cm": 1.14, "shift_against_O_pm_per_percent_of_strain": -0.96}, "V": {"coordination": 4.6, "bond_A": 1.843, "bader_charge_e": 2.36, "mean_born_charge_e": 5.63, "shift_against_O_pm_per_MV_per_cm": 1.92, "shift_against_O_pm_per_percent_of_strain": -0.7}, "O": {"coordination": 3.2, "bond_A": 2.1, "bader_charge_e": -1.34, "mean_born_charge_e": -2.59}}, "largest_shear_stress_that_the_held_shape_leaves_GPa": 1.3, "anions'_mean_polar_shift_A": 0.252, "effective_polar_frequency_per_cm": 238, "ions'_part_of_the_permittivity_33": {"linear": 28.0, "between fields of ±1 MV/cm": 28.5}, "with_the_ions_clamped": {"e33_C_per_m2": 0.59, "C33_GPa": 451}, "ions'_part_of_e33_C_per_m2": {"linear": -1.81, "between strains of ±0.5%": -1.81}}}, "tetragonal (P4₂/nmc)": {"mean_static_permittivity": {"r²SCAN+rVV10": 39.6, "r²SCAN": 37.9, "PBEsol": 41.4, "LDA": 37.1, "HSE06": 36.2}, "static_permittivity's_principal_values": {"r²SCAN+rVV10": [21.1, 42.6, 55.1], "r²SCAN": [21.4, 42.3, 50.0], "PBEsol": [22.6, 44.5, 57.2], "LDA": [22.7, 40.1, 48.6], "HSE06": [21.5, 39.0, 48.3]}, "mean_optical_permittivity": {"r²SCAN+rVV10": 4.83, "r²SCAN": 4.8, "PBEsol": 5.26, "LDA": 5.32, "HSE06": 4.47}, "Hill_bulk_and_shear_moduli_GPa": {"r²SCAN+rVV10": [205, 52]}, "gap_eV": {"r²SCAN+rVV10": 2.66, "r²SCAN": 2.67, "PBEsol": 2.35, "LDA": 2.28, "HSE06": 4.08}, "lattice_constants_A": {"r²SCAN+rVV10": [5.197, 5.077, 5.059], "r²SCAN": [5.221, 5.087, 5.071], "PBEsol": [5.19, 5.075, 5.058], "LDA": [5.11, 5.041, 5.016], "HSE06": [5.214, 5.089, 5.073]}, "share_of_Hf_and_Zr_with_eight_bonds_of_those_that_vacancies_allow": {"r²SCAN+rVV10": 0.61, "r²SCAN": 0.61, "PBEsol": 0.57, "LDA": 0.61, "HSE06": 0.54}, "what_explains_them_in_r²SCAN+rVV10": {"volume_per_cation_site_A3": 33.37, "density_g_per_cm3": 9.8, "by_element": {"Y": {"coordination": 7.5, "bond_A": 2.304, "bader_charge_e": 2.26, "mean_born_charge_e": 4.02, "shift_against_O_pm_per_MV_per_cm": 2.21}, "Hf": {"coordination": 6.5, "bond_A": 2.127, "bader_charge_e": 2.74, "mean_born_charge_e": 5.29, "shift_against_O_pm_per_MV_per_cm": 3.05}, "V": {"coordination": 4.0, "bond_A": 1.743, "bader_charge_e": 2.32, "mean_born_charge_e": 4.96, "shift_against_O_pm_per_MV_per_cm": 0.54}, "O": {"coordination": 3.0, "bond_A": 2.086, "bader_charge_e": -1.34, "mean_born_charge_e": -2.59}}, "largest_shear_stress_that_the_held_shape_leaves_GPa": 1.5, "anions'_mean_tetragonal_shift_along_a_b_c_A": [0.29, 0.09, 0.02], "effective_polar_frequency_per_cm": 215, "ions'_part_of_the_permittivity_33": {"linear": 47.3, "between fields of ±1 MV/cm": 68.0}}}, "monoclinic (P2₁/c)": {"mean_static_permittivity": {"r²SCAN+rVV10": 19.8, "r²SCAN": 20.1, "PBEsol": 21.2, "LDA": 23.7, "HSE06": 19.4}, "static_permittivity's_principal_values": {"r²SCAN+rVV10": [15.2, 21.3, 23.0], "r²SCAN": [15.4, 21.3, 23.5], "PBEsol": [16.1, 22.6, 24.9], "LDA": [15.4, 22.3, 33.4], "HSE06": [14.9, 20.2, 23.0]}, "mean_optical_permittivity": {"r²SCAN+rVV10": 4.79, "r²SCAN": 4.74, "PBEsol": 5.22, "LDA": 5.33, "HSE06": 4.37}, "Hill_bulk_and_shear_moduli_GPa": {"r²SCAN+rVV10": [182, 88]}, "gap_eV": {"r²SCAN+rVV10": 2.03, "r²SCAN": 2.07, "PBEsol": 1.75, "LDA": 1.66, "HSE06": 3.43}, "lattice_constants_A": {"r²SCAN+rVV10": [5.308, 5.089, 5.162], "r²SCAN": [5.341, 5.111, 5.161], "PBEsol": [5.306, 5.091, 5.162], "LDA": [5.227, 5.04, 5.135], "HSE06": [5.348, 5.122, 5.154]}, "what_explains_them_in_r²SCAN+rVV10": {"angles_deg": [90.0, 90.0, 98.7], "volume_per_cation_site_A3": 34.46, "density_g_per_cm3": 9.488, "by_element": {"Y": {"coordination": 6.6, "bond_A": 2.247, "bader_charge_e": 2.24, "mean_born_charge_e": 3.99, "shift_against_O_pm_per_MV_per_cm": 0.48}, "Hf": {"coordination": 6.6, "bond_A": 2.12, "bader_charge_e": 2.72, "mean_born_charge_e": 5.19, "shift_against_O_pm_per_MV_per_cm": 0.58}, "V": {"coordination": 4.4, "bond_A": 1.828, "bader_charge_e": 2.36, "mean_born_charge_e": 5.55, "shift_against_O_pm_per_MV_per_cm": 0.93}, "O": {"coordination": 3.2, "bond_A": 2.095, "bader_charge_e": -1.33, "mean_born_charge_e": -2.57}}, "largest_shear_stress_that_the_held_shape_leaves_GPa": 2.1, "effective_polar_frequency_per_cm": 326, "ions'_part_of_the_permittivity_33": {"linear": 16.4, "between fields of ±1 MV/cm": 16.4}}}}, "changes": {"from": "HfO2, stress-free", "the polar phase's mean static permittivity": {"r²SCAN+rVV10": 12.8, "r²SCAN": 7.2, "PBEsol": 4.9, "LDA": 5.8, "HSE06": 7.3, "methods_agree_on_the_sign": "yes"}, "the polar phase's e33, in C/m²": {"r²SCAN+rVV10": 0.18, "r²SCAN": -0.66, "PBEsol": 0.11, "LDA": -0.72, "HSE06": -0.52, "methods_agree_on_the_sign": "no"}, "the polar phase's d33 with its plane clamped, in pm/V": {"r²SCAN+rVV10": 0.06, "r²SCAN": -2.27, "PBEsol": -0.04, "LDA": -3.69, "HSE06": -1.87, "methods_agree_on_the_sign": "no"}, "the tetragonal phase's mean static permittivity": {"r²SCAN+rVV10": -40.0, "r²SCAN": -84.2, "PBEsol": -44.0, "LDA": -19.1, "HSE06": -45.1, "methods_agree_on_the_sign": "yes"}, "the monoclinic phase's mean static permittivity": {"r²SCAN+rVV10": 2.5, "r²SCAN": 2.5, "PBEsol": 3.0, "LDA": 6.2, "HSE06": 2.4, "methods_agree_on_the_sign": "yes"}}, "r²SCAN+rVV10_structure_of_the_polar_phase": {"cell_A": [[10.532, 0.0, 0.0], [0.0, 10.036, 0.0], [0.0, 0.0, 10.115]], "fractional_positions": {"Y": "0.9853 0.9926 0.9979; 0.4852 0.4928 0.5005", "Hf": "0.9826 0.9930 0.4997; 0.0175 0.7584 0.7470; 0.0140 0.7580 0.2520; 0.9833 0.4924 0.9971; 0.9866 0.4922 0.4977; 0.0140 0.2598 0.7465; 0.0150 0.2591 0.2499; 0.7650 0.9897 0.7508; 0.7681 0.9898 0.2473; 0.7351 0.7575 0.0055; 0.7299 0.7671 0.5015; 0.7633 0.4918 0.2479; 0.7339 0.2624 0.9956; 0.7353 0.2619 0.5041; 0.4825 0.9847 0.9963; 0.4849 0.9980 0.5058; 0.5042 0.7532 0.7446; 0.5153 0.7602 0.2496; 0.4828 0.4834 0.0119; 0.5121 0.2573 0.7553; 0.2620 0.9921 0.7516; 0.2597 0.9947 0.2448; 0.2326 0.7529 0.0002; 0.2339 0.7605 0.4974; 0.2665 0.4893 0.7554; 0.2655 0.4907 0.2537; 0.2323 0.2579 0.0068; 0.2343 0.2622 0.5039", "V": "0.7805 0.5034 0.7367; 0.5370 0.2411 0.2454", "O": "0.8598 0.8439 0.8687; 0.8818 0.8558 0.6232; 0.8650 0.8567 0.3754; 0.8739 0.8467 0.1291; 0.9338 0.5825 0.8073; 0.8148 0.5906 0.5831; 0.9282 0.5924 0.3234; 0.8161 0.5875 0.0690; 0.8492 0.3682 0.8615; 0.8897 0.3569 0.6178; 0.8584 0.3587 0.3719; 0.8875 0.3554 0.1183; 0.9226 0.0977 0.8117; 0.8131 0.0908 0.5682; 0.9299 0.0926 0.3228; 0.8089 0.0958 0.0776; 0.6121 0.8697 0.8729; 0.6303 0.9066 0.6243; 0.6148 0.8987 0.3745; 0.6320 0.8970 0.1219; 0.6925 0.6198 0.8143; 0.5729 0.6737 0.5764; 0.6787 0.6543 0.3306; 0.5716 0.6547 0.0767; 0.5969 0.3737 0.8909; 0.6548 0.3962 0.6450; 0.6081 0.3753 0.3650; 0.6379 0.3886 0.1282; 0.6719 0.1429 0.8352; 0.5672 0.1687 0.5723; 0.6800 0.1588 0.3176; 0.5642 0.1588 0.0911; 0.3623 0.8552 0.8756; 0.3842 0.8619 0.6256; 0.3648 0.8754 0.3743; 0.3863 0.8537 0.1235; 0.4361 0.5886 0.8291; 0.3154 0.6062 0.5903; 0.4226 0.6050 0.3174; 0.3152 0.5857 0.0705; 0.3584 0.3570 0.8861; 0.3792 0.3514 0.6382; 0.3467 0.3707 0.3879; 0.3934 0.3485 0.1432; 0.4300 0.0884 0.8236; 0.3188 0.0928 0.5712; 0.4404 0.1221 0.3163; 0.3198 0.0864 0.0682; 0.1202 0.8870 0.8684; 0.1335 0.8944 0.6225; 0.1119 0.8968 0.3737; 0.1393 0.8854 0.1292; 0.1756 0.6513 0.8274; 0.0638 0.6631 0.5674; 0.1780 0.6587 0.3255; 0.0616 0.6598 0.0705; 0.1089 0.3877 0.8778; 0.1345 0.3992 0.6266; 0.1071 0.3921 0.3760; 0.1348 0.3993 0.1264; 0.1777 0.1559 0.8268; 0.0663 0.1591 0.5731; 0.1843 0.1590 0.3249; 0.0749 0.1626 0.0843"}}, "notes_on_the_results": {"doubts": ["The methods disagree widely on the polar phase's e33, in C/m²: from -2.19 to -1.22.", "In every method the tetragonal cell has distorted with the cell's own period, and only 54 to 61% of the Hf and Zr that could have eight bonds keep them. That can halve its permittivity.", "The tetragonal phase's ions don't respond linearly to fields of ±1 MV/cm in r²SCAN+rVV10, so its linear values may hold only for much smaller ones."]}, "run_times": ["one phase's search with PET-MAD, and its r²SCAN+rVV10 relaxations in our DFT code, 6 runs (96 atoms): 208 to 446 s each on 8 vCPUs (Intel Xeon).", "r²SCAN+rVV10 relaxations and responses to fields and strains, for 3 phases, in our DFT code (96 atoms): 5,487 s on 16 vCPUs (Intel Xeon 6975P-C).", "the phases relaxed again in r²SCAN, in our DFT code, with steps from PET-MAD (96 atoms): 292 s on 8 vCPUs (Intel Xeon).", "r²SCAN relaxations and responses to fields and strains, for 3 phases, in our DFT code (96 atoms): 1,560 s on 16 vCPUs (AMD EPYC).", "the phases relaxed again in PBEsol, in our DFT code, with steps from PET-MAD (96 atoms): 325 s on 8 vCPUs (Intel Xeon).", "PBEsol relaxations and responses to fields and strains, for 3 phases, in our DFT code (96 atoms): 2,972 s on 16 vCPUs (Intel Xeon).", "the phases relaxed again in LDA, in our DFT code, with steps from PET-MAD (96 atoms): 268 s on 8 vCPUs (AMD EPYC).", "LDA relaxations and responses to fields and strains, for 3 phases, in our DFT code (96 atoms): 4,612 s on 16 vCPUs (Intel Xeon).", "HSE06 relaxations and responses to fields and strains, for 3 phases, in our DFT code (96 atoms): 589 s on one H100."]}